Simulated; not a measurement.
{"formula": "Hf4Fe2Ga5", "space_group": "P2/m", "property": "plasma frequency and Fermi velocity", "method": {"name": "r²SCAN", "program": "The DFT code and BoltzTraP2 26.3.1", "known_error": "In our tests on 28 metals, its plasma frequencies missed the measured ones by 13% in the median and were mostly too high, most of all in the magnets Fe and FeSn, at 1.7 and 2.6 times the measured."}, "notes": ["BoltzTraP2 interpolated the bands from 795 irreducible k-points. The sums over the Fermi surface are at 300 K, without spin–orbit coupling. The plasma frequency is Drude's, unscreened. All electrons are taken to have one mean free path λ, which isn't calculated. Correlations that make electrons heavier are left out.", "These are the figures of the magnetic order that is given, and can change much with that order.", "The remaining notes are on the crystal's structure and ground state.", "r²SCAN puts the magnetic metals Cr, Fe and Co too low in energy beside many of their compounds, so one that has been made can seem unstable, most of all where that element is among its competing phases.", "r²SCAN can give a metal moments that are too large, or that the real one lacks, and can choose the wrong order."], "caution": "The crystal's structure or ground state is in some doubt; see the notes after the results.", "values": {"plasma_frequency_eV": 3.45, "rms_fermi_velocity_1e5_m_per_s": 3.96, "resistivity_times_mean_free_path_1e-16_ohm_m2": 17.9, "lowest_plasma_frequency_eV": 2.54, "highest_plasma_frequency_eV": 4.59, "resistivity_times_mean_free_path_along_best_axis_1e-16_ohm_m2": 10.8, "resistivity_times_mean_free_path_along_worst_axis_1e-16_ohm_m2": 29.4, "spin_polarisation_of_current_percent": 29}, "structure": {"cell": {"a": 6.777, "b": 3.237, "c": 8.58, "beta": 94.76}, "sites": [["Hf", "2m", 0.2658, 0, 0.5565], ["Hf", "2m", 0.328, 0, 0.138], ["Fe", "2n", 0.4314, 0.5, 0.3618], ["Ga", "1b", 0, 0.5, 0], ["Ga", "2n", 0.0523, 0.5, 0.3133], ["Ga", "2n", 0.3242, 0.5, 0.8478]], "relaxed_in": "r²SCAN", "starting_structure": "a calculated one from the Alexandria database"}, "ground_state": {"method": "r²SCAN", "program": "dft", "energy_above_hull_meV_per_atom": 133, "magnetic_order": "ferromagnetic", "kind_of_order_is_decided_in_this_method": false}, "notes_on_the_results": {"notes": ["The plasma frequency is 4.59 eV along b, 2.85 at 7° from [10−1] and 2.54 at 20° from [101], with a root mean square of 3.45.", "The resistivity times λ is 10.8 × 10⁻¹⁶ Ω m² along b, 24.6 at 2° from [10−1] and 29.4 at 12° from [101], with a harmonic mean of 17.9.", "The mean plasma frequency is 2.77 eV for the majority spin and 2.05 eV for the minority spin, which add in squares. In these sums the two spins have 0.26 and 0.23 states per eV and atom, with root-mean-square velocities of 4.39 and 3.41 × 10⁵ m/s. With one relaxation time, the current's spin polarisation is 29%, in favour of the majority spin.", "The remaining notes are on the crystal's structure and ground state.", "The magnetic order is undecided, since the lowest states are too close to rank with confidence."]}, "run_times": {"this_property": ["r²SCAN single point with band energies, 5 runs (11 atoms, 480 k-points, spin-polarised): from 48 s (bands at 320 k-points) to 2.4 min (bands at 795 k-points) on 16 vCPUs, summing to 7.6 min.", "BoltzTraP2, band interpolation and Boltzmann transport, 3 runs (11 atoms): from 5 s (14 bands, 116 irreducible k-points) to 8 s (15 bands, 795 irreducible k-points) on 4 vCPUs (AMD EPYC), summing to 20 s.", "Together these used 2.0 vCPU-hours."]}}